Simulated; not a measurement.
{"formula": "CrPuO3", "space_group": "Pnma", "property": "magnetic ground state among collinear orders", "method": {"name": "r²SCAN+U (U = 1 eV on Cr and 1 eV on Pu)", "program": "dft", "known_error": "On oxides and halides with a U in our tests, it told rightly whether a magnet has a net moment or is an antiferromagnet in 158 of 184, missed measured ordered moments by 0.3 μB on average, and gave an order to 10 of 11 that really have none."}, "notes": ["The moments are spins alone, and a site's is that within a sphere whose radius is about 0.4 of its atom's shortest bond.", "The values with spin–orbit coupling rest on a further run, with no atom moved and the spins started along c. All the others leave it out.", "The moments on plutonium are the spins alone, without the orbital moment, which opposes the spin and is usually as large or larger. The real moments on plutonium, and their order, may be quite different, or they may vanish. With five 5f electrons plutonium's real moment is about 1 μB at most, and with six it is zero, so a larger spin here doesn't mean a larger real moment.", "In our tests on oxides, the gap in r²SCAN with a U missed measured ones by 0.5 eV on average, and was about as often too wide as too narrow.", "With spin–orbit coupling a gap in r²SCAN+U is usually too narrow, so it needn't be nearer the real one than the gap without."], "caution": "Some of these results are doubtful; see the notes after them.", "structure": {"cell": {"a": 5.473, "b": 7.703, "c": 5.454}, "sites": [["Cr", "4a", 0, 0, 0], ["Pu", "4c", 0.0335, 0.25, 0.4963], ["O", "4c", 0.4852, 0.25, 0.572], ["O", "8d", 0.2035, 0.5358, 0.7034]], "relaxed_in": "r²SCAN+U (U = 1 eV on Cr and 1 eV on Pu)", "starting_structure": "a calculated one from the Open Quantum Materials Database"}, "values": {"magnetic_order": "antiferromagnetic", "kind_of_order_is_decided_in_this_method": true, "net_moment_μB_per_formula_unit": 0.0, "site_moments_μB": {"Cr": [2.36, -2.36], "Pu": [4.43, -4.43]}, "with_spin_orbit": {"sizes_of_spin_moments_μB": {"Cr": 2.36, "Pu": 4.27}}, "without_it_on_the_same_k_points": {"sizes_of_spin_moments_μB": {"Cr": 2.36, "Pu": 4.43}}, "list_of_orders": [{"order": "the ground state's order (spins opposed in half of the Cr–Pu pairs at 3.21 Å, all of the Pu–Pu pairs at 3.84 Å, all of the Cr–Cr pairs at 3.87 Å, all of the Pu–Pu pairs at 3.88 Å and none at 5.31 Å)", "energy_meV_per_magnetic_atom": -41}, {"order": "spins opposed in half of the Cr–Pu pairs at 3.21 Å, all of the Pu–Pu pairs at 3.84 Å, all of the Cr–Cr pairs at 3.87 Å, none of the Pu–Pu pairs at 3.88 Å and all at 5.31 Å", "energy_meV_per_magnetic_atom": -41}, {"order": "spins opposed in half of the Cr–Pu pairs at 3.21 Å, half of the Pu–Pu pairs at 3.84 Å, all of the Cr–Cr pairs at 3.87 Å, half of the Pu–Pu pairs at 3.88 Å and half at 5.31 Å", "energy_meV_per_magnetic_atom": -41}, {"order": "Cr opposed to Pu (spins opposed in all of the Cr–Pu pairs at 3.21 Å, none of the Pu–Pu pairs at 3.84 Å, none of the Cr–Cr pairs at 3.87 Å, none of the Pu–Pu pairs at 3.88 Å and none at 5.31 Å)", "energy_meV_per_magnetic_atom": -30}, {"order": "parallel spins", "energy_meV_per_magnetic_atom": 0}]}, "ground_state": {"method": "r²SCAN+U", "program": "dft", "energy_above_hull_meV_per_atom": 0}, "notes_on_the_results": {"notes": ["By their coarse meshes of k-points, the list's energies can be several meV off.", "The lowest calculated mixture of competing phases rests on the fitted energy of Cr, with which that metal's compounds are usually off by 0.1 eV for each of its atoms, and seldom by over 0.3. Alloys and other metal-rich compounds of Cr are left out in r²SCAN+U, and one of them might lower the mixture.", "Spins are opposed in half of the Cr–Pu pairs at 3.20 Å and in half at 3.33 Å. The spins form (110) layers 1.1 Å apart, two up and two down. The pairs that O bridges at over 140° are Cr–O–Cr at 3.86 Å (154 to 156°), all opposed; and Pu–O–Pu at 5.28 to 5.47 Å (161 to 169°), all parallel.", "This is the lowest state found from 39 collinear starts. The list's distances and energies, per Cr or Pu atom, are from rougher runs with fewer k-points, on the structure relaxed from parallel spins. With the two compared states relaxed and with the full k-points, this state lies 43 meV per Cr or Pu atom below parallel spins. In rougher runs, whose k-points may differ, another magnetic order has nearly the lowest one's energy, and a gap in r²SCAN+U that is about 0.3 eV narrower. The list leaves out further states, from −41 up.", "In its magnetic order, a distortion shifts atoms by up to 0.01 Å, which is averaged out in the structure that is given.", "The electrons with a U may settle in several states, and this is the lowest that a search found in this cell."]}}